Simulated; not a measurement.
{"formula": "Yb4Cu2Sn5", "space_group": "Pmmn", "property": "magnetic ground state among collinear orders", "method": {"name": "r²SCAN", "program": "dft", "known_error": "On compounds of Ce, Yb and the actinides in our tests, it told rightly whether a magnet has a net moment or is an antiferromagnet in 29 of 41, and gave moments to 30 of 43 that have no magnetic order. Its competing phases and elements may have used any of our builds. Put on one zero, their energies agreed within 0.13 meV per atom in nine of ten, but about one magnetic run in fifty ended in another state."}, "notes": ["The moments are spins alone, and a site's is that within a sphere whose radius is about 0.4 of its atom's shortest bond.", "A label such as Yb2 counts that element's sites, in the structure's order.", "The values with spin–orbit coupling rest on a further run, with no atom moved and the spins started along c. All the others leave it out.", "r²SCAN binds trivalent Yb too weakly, by about 0.6 eV for each Yb atom beyond its usual error, and divalent YbCl₂ by 0.4, in our tests against measurement. It also puts Yb's filled 4f levels too high, which narrows the gap of a compound of divalent Yb or closes it."], "caution": "Some of these results are doubtful; see the notes after them.", "structure": {"origin_choice": 2, "cell": {"a": 4.447, "b": 13.902, "c": 8.666}, "sites": [["Yb", "2a", 0.25, 0.25, 0.134], ["Yb", "2a", 0.25, 0.25, 0.7], ["Yb", "4e", 0.25, 0.5061, 0.7921], ["Cu", "4e", 0.25, 0.6055, 0.3834], ["Sn", "2b", 0.25, 0.75, 0.5971], ["Sn", "4e", 0.25, 0.0875, 0.4405], ["Sn", "4e", 0.25, 0.6444, 0.0846]], "relaxed_in": "r²SCAN", "starting_structure": "a measured one from the Crystallography Open Database"}, "values": {"magnetic_order": "antiferromagnetic", "kind_of_order_is_decided_in_this_method": false, "net_moment_μB_per_formula_unit": 0.0, "site_moments_μB": {"Yb2": [0.26, -0.26], "Yb3": [0.04, -0.04]}, "with_spin_orbit": {"sizes_of_spin_moments_μB": {"Yb": 0.12}}, "without_it_on_the_same_k_points": {"sizes_of_spin_moments_μB": {"Yb": {"from": 0.04, "to": 0.28}}}, "list_of_orders": [{"order": "the ground state's order (spins opposed in all of the Yb2–Yb2 pairs at 4.45 Å, half at 8.08 Å and none at 8.67 Å)", "energy_meV_per_magnetic_atom": -0.6}, {"order": "spins opposed in all of the Yb2–Yb2 pairs at 4.45 Å, half at 8.08 Å and all at 8.67 Å", "energy_meV_per_magnetic_atom": -0.4}, {"order": "spins opposed in none of the Yb2–Yb2 pairs at 4.45 Å, all at 8.08 Å and all at 8.67 Å", "energy_meV_per_magnetic_atom": -0.2}, {"order": "spins opposed in none of the Yb2–Yb2 pairs at 4.45 Å, none at 8.08 Å and all at 8.67 Å", "energy_meV_per_magnetic_atom": -0.2}, {"order": "parallel spins", "energy_meV_per_magnetic_atom": 0}]}, "ground_state": {"method": "r²SCAN", "program": "dft", "energy_above_hull_meV_per_atom": 0}, "notes_on_the_results": {"notes": ["By their coarse meshes of k-points, the list's energies can be several meV off.", "The magnetic order is undecided, since the lowest states are too close to rank with confidence. One of them has a net moment of 0.5 μB per formula unit, and the values are for another. Spins are opposed in all of the Yb2–Yb2 pairs at 4.45 Å. The spins form (100) layers 2.2 Å apart, two up and two down. DFT often gives a metal weak moments that the real one lacks, so this one's may not be real.", "This is the lowest state found from nine collinear starts. The list's distances and energies, per magnetic atom, are from rougher runs with fewer k-points, on the structure relaxed from parallel spins. With the full k-points, and relaxed only where that promised a gain, this state lies 1.3 meV per magnetic atom below parallel spins. Relaxing this order promised next to no gain, so its structure is the one to which the parallel start relaxed. The list leaves out further states, from −0.1 up. The atoms that count as magnetic here are 1/4 of the Yb.", "Spin–orbit coupling takes the ground state's density of states at the Fermi level from 1.01 to 3.28 per eV per atom. So large a change may come from a sharp peak, and is then unreliable."]}}